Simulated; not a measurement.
{"formula": "Bi3SeS3", "space_group": "P2_1/m", "property": "Seebeck coefficient against doping and temperature", "of": {"carriers": "holes"}, "method": {"name": "Boltzmann equation at a constant relaxation time, on r²SCAN's bands with spin–orbit coupling and without rVV10", "program": "The DFT code and BoltzTraP2 26.3.1", "known_error": "In our tests on six undoped semimetals at 300 K, it had the wrong sign in four, and missed the measured coefficients by 9 to 177 μV/K. In later tests with the DFT code on ScAs and WSi₂, whose bands overlap by over 1 eV, it had the right signs, and missed their small coefficients by up to 7 μV/K. Our only test on a doped crystal whose bands overlap by over 0.1 eV in r²SCAN was Cu₃SbSe₄, which is really a semiconductor, and there it missed measured coefficients by up to 340 μV/K. Our checks add no k-points between the lines that a note describes, so a value can occasionally be off by several times what they show, above all where many bands cross near an edge, as in a supercell."}, "notes": ["Each mass is that of one parabolic band with as many holes and the same conductivity or Seebeck coefficient. Those are of the holes alone, and count the undoped crystal's own among them. The Seebeck mass is null where no such band was found.", "The values without an axis are for grains of all orientations side by side. In so low a symmetry the axes are the conductivity's principal ones, which are found anew at each doping and temperature.", "While one sign of carrier conducts, the coefficient depends on how the relaxation time changes with energy, and not on its length. The second set of values has scattering in proportion to the density of states, which in doped crystals missed measurements by more, nearly always falling short, and sometimes had the wrong sign. Among undoped semimetals it had the measured sign in CoSi, NbP, NbAs, TaAs and ScAs, but on r²SCAN's bands not in Fe₂VAl.", "Doping only moves the Fermi level in the static crystal's bands, which is crude at 10²¹ per cm³. Phonon drag and polarons are left out, and whether the crystal can be so doped or so heated isn't calculated."], "caution": "Some of these results are doubtful; see the notes after them.", "structure": {"cell": {"a": 8.922, "b": 3.893, "c": 11.351, "beta": 89.04}, "sites": [["Bi", "2e", 0.114, 0.25, 0.1417], ["Bi", "2e", 0.6402, 0.25, 0.1425], ["Bi", "2e", 0.6557, 0.25, 0.6092], ["Se", "2e", 0.6222, 0.25, 0.8742], ["S", "2e", 0.1235, 0.25, 0.8714], ["S", "2e", 0.1296, 0.25, 0.3771], ["S", "2e", 0.5877, 0.25, 0.3742]], "relaxed_in": "r²SCAN+rVV10", "starting_structure": "a calculated one from the Alexandria database"}, "values": {"net_doping_per_cm3": [1e+18, 1e+19, 1e+20, 1e+21], "seebeck_coefficient_microvolt_per_K": {"300 K": [-2, -2, -3, -9], "600 K": [-7, -7, -7, -16], "900 K": [-12, -12, -13, -22]}, "seebeck_coefficient_with_scattering_by_density_of_states_microvolt_per_K": {"300 K": [1, 0, 0, 5], "600 K": [6, 6, 6, 9], "900 K": [11, 11, 11, 12]}, "seebeck_coefficient_by_axis_microvolt_per_K": {"best conducting": {"300 K": [0, 0, -1, -6], "600 K": [-3, -3, -3, -11], "900 K": [-8, -8, -8, -17]}, "second": {"300 K": [-3, -3, -4, -8], "600 K": [-7, -7, -8, -16], "900 K": [-12, -12, -13, -23]}, "third": {"300 K": [null, null, null, -45], "600 K": [null, null, null, null], "900 K": [null, null, null, null]}}, "conductivity_over_relaxation_time_1e18_per_ohm_m_s": {"300 K": [220, 220, 220, 200], "600 K": [210, 210, 210, 200], "900 K": [210, 210, 210, 190]}, "conductivity_over_relaxation_time_by_axis_1e18_per_ohm_m_s": {"best conducting": {"300 K": [370, 370, 370, 360], "600 K": [370, 370, 370, 350], "900 K": [360, 360, 360, 340]}, "second": {"300 K": [230, 230, 230, 210], "600 K": [230, 230, 230, 210], "900 K": [220, 220, 220, 200]}, "third": {"300 K": [null, null, null, 32], "600 K": [null, null, null, null], "900 K": [null, null, null, null]}}, "undoped_seebeck_coefficient_microvolt_per_K": {"300 K": -2, "600 K": -7, "900 K": -12}, "undoped_seebeck_coefficient_with_scattering_by_density_of_states_microvolt_per_K": {"300 K": 1, "600 K": 6, "900 K": 11}, "undoped_seebeck_coefficient_by_axis_microvolt_per_K": {"best conducting": {"300 K": 0, "600 K": -3, "900 K": -8}, "second": {"300 K": -3, "600 K": -7, "900 K": -12}, "third": {"300 K": null, "600 K": null, "900 K": null}}, "undoped_conductivity_over_relaxation_time_1e18_per_ohm_m_s": {"300 K": 220, "600 K": 210, "900 K": 210}, "undoped_conductivity_over_relaxation_time_by_axis_1e18_per_ohm_m_s": {"best conducting": {"300 K": 370, "600 K": 370, "900 K": 360}, "second": {"300 K": 230, "600 K": 230, "900 K": 220}, "third": {"300 K": null, "600 K": null, "900 K": null}}, "undoped_carriers_of_each_sign_per_cm3": {"300 K": 1.7e+21, "600 K": 1.7e+21, "900 K": 1.8e+21}, "fermi_level_below_the_valence_band_top_eV": {"300 K": [0.79, 0.8, 0.8, 0.89], "600 K": [0.8, 0.8, 0.81, 0.89], "900 K": [0.8, 0.8, 0.81, 0.9]}, "conductivity_mass_in_electron_masses": {"300 K": [0.42, 0.42, 0.43, 0.61], "600 K": [0.45, 0.45, 0.47, 0.64], "900 K": [0.5, 0.5, 0.51, 0.68]}, "seebeck_mass_in_electron_masses": {"300 K": [null, null, null, null], "600 K": [0.16, 0.16, 0.12, null], "900 K": [0.14, 0.14, 0.11, null]}, "overlap_of_these_bands_eV": 1.89}, "ground_state": {"method": "r²SCAN+rVV10", "program": "dft", "energy_above_hull_meV_per_atom": 123, "magnetic_order": "none"}, "notes_on_the_results": {"notes": ["The undoped crystal's own electrons and holes change the coefficient by 10 μV/K or more up to 10²¹ per cm³ at 300 K, up to 10²¹ at 600 K and up to 10²¹ at 900 K, and the second set's often at heavier doping and lower temperature too. Those values, of which some even have their sign reversed, hang on the overlap, and on giving electrons and holes the same relaxation time. r²SCAN can close a real gap. HSE06 gives these bands no gap.", "The bands have an overlap of 1.89 eV, against an overlap of 1.95 eV without spin–orbit coupling. A narrow gap or an overlap can change much with the method, and these results with it.", "Within 0.3 eV of their top, the valence bands have maxima at the zone-boundary point k = (0.5, 0.5, 0.5) (one valley) and at a point near k = (0, 0.16, 0.5) (2 valleys, 0.20 eV lower). Here k is in the reciprocal axes of the conventional cell. Valleys with a barrier of under 15 meV between them count as one. Where two bands cross, the interpolation can make the crossing look like a valley.", "The sums count the calculated bands' states within 1.2 eV of the band edges, with BoltzTraP2's limit on the Fermi function's argument (fd._FD_XMAX) set to 60. For the second set, our script finds the mean squared velocity at each energy in bins of 0.005 meV, on up to eight randomly shifted k-meshes.", "BoltzTraP2 interpolated the bands from 1,664 k-points that symmetry leaves distinct, and misses further points in and around the overlap by about 4 meV. The crystal's lattice planes lie up to 11.3 Å apart, so each k-point near a band edge was put on a line of 12 across the zone, at right angles to those planes. As a check, the sums were repeated with lines of half as many, and with a Fourier series that is smoother from one line to the next, and on a coarser mesh of the interpolated bands, each time with other random shifts. That changes the given tables of Seebeck coefficients and conductivities by 5% or less, with a coefficient's size taken as at least 86 μV/K and at most 500. Any that it changes by over 5%, or doesn't give, is null, as is an axis's coefficient wherever its conductivity is. So is any mass or power factor that rests on one, or itself changes by over 10%, or whose best doping isn't settled.", "If the real crystal has a gap, even HSE06 may leave it too narrow or closed, since the structure was relaxed without one, which can move the bonds that set it.", "The undoped values hang on the overlap, and the coefficient above all on the assumption that electrons and holes have the same relaxation time. At 300, 600 and 900 K the two sets disagree even in its sign, so the bands alone don't settle it.", "No doping that was calculated gives the coefficient the carriers' own sign, so they have no power factor.", "The remaining notes are on the crystal's structure and ground state.", "Started from a learned potential's guess instead, DFT relaxes the crystal into another form, with space group P2_1/m and 26.60 Å³ per atom, which is 33 meV per atom lower, and which the energy above the hull doesn't count.", "Spin–orbit coupling takes the ground state's density of states at the Fermi level from 0.27 to 0.33 per eV per atom."]}, "run_times": {"this_property": ["r²SCAN single point (14 atoms, 24 k-points): 12 s on 4 vCPUs (AMD EPYC).", "r²SCAN single point (14 atoms, 216 k-points): 14 s on 16 vCPUs (AMD EPYC).", "r²SCAN single point with band energies (14 atoms, 120 k-points, bands at 180 k-points): 22 s on 16 vCPUs (AMD EPYC).", "r²SCAN+SOC single point with band energies, 7 runs (14 atoms, 144 k-points): from 54 s (bands at 39 k-points) to 2.2 min (bands at 129 k-points) on 16 vCPUs (AMD EPYC), summing to 12 min.", "r²SCAN+SOC single point with band energies, 4 runs (14 atoms, 144 k-points): from 4.9 min (bands at 218 k-points) to 9.2 min (bands at 219 k-points) on 16 vCPUs (Intel Xeon), summing to 24 min.", "BoltzTraP2, band interpolation and Boltzmann transport, 4 runs (14 atoms, 16 bands): from 42 s to 1.9 min (both of those: 1,664 irreducible k-points) on 4 vCPUs (AMD EPYC), summing to 5.6 min.", "BoltzTraP2, band interpolation and search for valleys (14 atoms, 16 bands, 796 irreducible k-points): 17 s on 4 vCPUs (AMD EPYC).", "Together these used 10 vCPU-hours."]}}